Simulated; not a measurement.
{"formula": "Ba6P3N", "space_group": "R-3", "property": "orbital make-up of the electronic states", "method": {"name": "r²SCAN+rVV10, with Löwdin's projections of the states", "program": "our DFT code", "known_error": "In our tests on 61 crystals, our DFT code and VASP agreed within 0.05 eV on a centre and 1 point on a share nine times in ten, but another choice of orbitals often changes a share by 10 to 60% of itself, and typically moves a centre by 0.1 eV, or by 0.3 for an early metal's d and 0.7 for a metal's p."}, "notes": ["Our DFT code projects the states on free atoms' orbitals, made orthogonal by Löwdin's method, and our own script averages over energy, so counts and shares are approximate.", "A shell's centre is the mean energy of the middle 80% of its filled states, over all its element's atoms, and its marks are the means around their 10% and 90% points. Its count includes its share of the bonds, so a formally empty shell has one too.", "What a shell has below the lowest energy that is counted, as in the 2s bands of N, O and F, is left out, so its count can be short.", "Energies are from the valence-band top, and states are counted down to −12 eV, or −17 for Ba 5p. A shell may have gaps between its marks, so its centre is a mean and needn't be a level. Weight in a distant band can pull a mark far out, and the centre too.", "The shares of the highest filled and the lowest empty state are means over any states that are degenerate with them. Those within 0.3 eV can differ, since a flatter band nearby can outweigh that state.", "The empty d shell of Ba is projected on for the shares, and not for the counts.", "The d shell of Ba is wide enough to take in part of the neighbours' states, so its weight in the filled states can be too high.", "These states are calculated without spin–orbit coupling, which would split Ba 5p."], "caution": "Some of these results are doubtful; see the notes after them.", "values": {"filled_shells": {"Ba 5p": {"electrons_per_atom": 6.0, "centre_eV": -12.92, "lower_mark_eV": -13.5, "upper_mark_eV": -12.1}, "P 3p": {"electrons_per_atom": 4.8, "centre_eV": -0.83, "lower_mark_eV": -1.4, "upper_mark_eV": -0.3}, "N 2p": {"electrons_per_atom": 4.8, "centre_eV": -0.53, "lower_mark_eV": -1.3, "upper_mark_eV": -0.1}}, "shares_within_0.3_eV_of_the_valence_band_top_percent": {"N 2p": 39, "P 3p": 35, "Ba 5d": 18, "the rest": 7}, "shares_within_0.3_eV_of_the_conduction_band_bottom_percent": {"Ba 5d": 46, "P 3p": 4, "N 2p": 1, "the rest": 50}, "shares_of_the_highest_filled_state_percent": {"P 3p": 43, "N 2p": 38, "Ba 5d": 11, "the rest": 8}, "shares_of_the_lowest_empty_state_percent": {"Ba 5d": 27, "P 3p": 1, "the rest": 72}}, "structure": {"cell": {"a": 13.417, "c": 13.968}, "sites": [["Ba", "18f", 0.0356, 0.1983, 0.3981], ["Ba", "18f", 0.0354, 0.1927, 0.902], ["P", "18f", 0.0531, 0.2714, 0.1773], ["N", "3a", 0, 0, 0], ["N", "3b", 0, 0, 0.5]], "relaxed_in": "r²SCAN+rVV10", "starting_structure": "a calculated one from the Alexandria database"}, "ground_state": {"method": "r²SCAN+rVV10", "program": "our DFT code", "energy_above_hull_meV_per_atom": 70, "magnetic_order": "none"}, "notes_on_the_results": {"notes": ["The highest energy at which Ba 5p holds most of the states is −12.27 eV, and the next band begins 1.35 eV above that.", "The rest of the states lies in shells that aren't named, such as most elements' outer s, or in no orbital, as between the atoms. At the conduction-band bottom it is so large that the named shells are a poor description. Most metals' empty p shells aren't projected on, so their neighbours' counts and shares take in part of that weight.", "The remaining notes are on the crystal's structure and ground state.", "At its size, the gap in r²SCAN+rVV10 is typically 20 to 40% too narrow, by our tests, and can be under half the real one."]}, "run_times": {"this_property": ["Our DFT code, r²SCAN+rVV10 single point with density of states, 2 runs (20 atoms, 4×4×4 k-mesh, 7×7×7 k-mesh for the density of states): 57 to 58 s each on 16 vCPUs (AMD EPYC).", "Of these, the runs added for the analysis of the shells (methods run: r²SCAN+rVV10) used 15 vCPU-minutes.", "Of these, the runs added for the analysis of the band edges (methods run: r²SCAN+rVV10) used 15 vCPU-minutes.", "A calculation may also rest on runs that weren't added for it."]}}